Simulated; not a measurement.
{"formula": "Ra2CePtO6", "space_group": "Fm-3m", "property": "refractive index and optical absorption", "method": {"name": "r²SCAN by independent particles, moved to HSE06's gap, without excitons, local fields, phonons or spin–orbit coupling", "program": "dft", "known_error": "In our tests on 54 crystals with direct gaps over 1.2 eV, it missed the refractive index measured below the gap by 3% on average, while Abbe numbers were about a quarter too high, and absorption near the edge was often only half the measured."}, "notes": ["If p, d or f levels of Pt form a band edge, spin–orbit coupling mixes them, which can brighten a weak or forbidden transition, though not one that parity forbids. r²SCAN misplaces the f levels of Ce, so the transitions from or to them are unreliable.", "If this gap lies between the filled and the empty d levels of Pt, excitations within that shell can absorb light far below it.", "The onsets share the error of HSE06's gap. In our three tests on gaps that end in an empty f level, HSE06 without spin–orbit coupling lay 0 to 1.1 eV above the measured optical gap.", "The remaining notes are on the crystal's structure and ground state.", "Nearly all the compounds of Ra from which the hull is built are copies of like elements' compounds, so a missing competing phase is likelier than usual.", "In our tests on compounds of Rh, Ir, Pd, Pt or Au with oxygen or a halogen, the gap in r²SCAN was typically 30 to 50% narrower than HSE06's, which may itself be too wide.", "With spin–orbit coupling a gap in r²SCAN is usually too narrow, so it needn't be nearer the real one than the gap without."], "caution": "Some of these results are doubtful; see the notes after them.", "values": {"refractive_index_at_long_wavelengths": 2.31, "electronic_permittivity": 5.34, "refractive_index_at_589_nm": 2.43, "abbe_number": 13, "onset_of_direct_absorption_at_1_per_μm_eV": 3.31, "onset_above_band_gap_eV": 0.26, "onset_of_direct_absorption_at_10_per_μm_eV": 3.36, "direct_absorption_at_589_nm_per_μm": 0, "efficiency_of_an_ideal_solar_cell_0.5_μm_thick_by_direct_absorption_percent": 2.6}, "structure": {"cell": {"a": 8.517}, "sites": [["Ra", "8c", 0.25, 0.25, 0.25], ["Ce", "4a", 0, 0, 0], ["Pt", "4b", 0.5, 0.5, 0.5], ["O", "24e", 0.2615, 0, 0]], "relaxed_in": "r²SCAN", "starting_structure": "a guess, made by putting other elements into another crystal's structure, with its cell estimated from like compounds, by learned potentials and a fit to DFT's volumes"}, "ground_state": {"method": "r²SCAN", "program": "dft", "energy_above_hull_meV_per_atom": 0, "magnetic_order": "none"}, "notes_on_the_results": {"notes": ["Every transition is moved up by 1.54 eV, which makes the least direct gap 3.12 eV, as in HSE06. The band gap in HSE06 is 3.04 eV, and without phonons nothing is absorbed between the two.", "The transition across r²SCAN's least direct gap, at X, is weak: its Kane energy 2|p|²/m is 0.02 eV, as a mean over polarisations. That is summed over the 2 transitions within about 0.03 eV of the lowest. The first transition at that point whose mean Kane energy is 1 eV or more lies 2.29 eV higher.", "Up to 10 eV, the mean ε₂, smoothed by 0.1 eV, has 7 peaks, of which the lowest in energy and the most prominent are 4.3 at 3.5 eV, 4.1 at 4.7 eV, 5.9 at 7.0 eV and 5.1 at 9.2 eV.", "Sunlight (AM1.5G) offers 1.6 mA/cm² above the band gap of 3.04 eV, of which a film 500 nm thick on a mirror, with no reflection at its front, absorbs 1.0 by direct transitions. With only the radiative loss of a perfect absorber with that gap, a film's efficiency would be 2.6%.", "Spin–orbit coupling, which is left out, narrows the least direct gap by 0.24 eV, and may move the onsets by as much."]}, "run_times": {"this_property": ["HSE06 single point (10 atoms, 4×4×4 k-mesh): 22 s on 16 vCPUs (Intel Xeon).", "r²SCAN single point with independent-particle optics, 2 runs (10 atoms, 5×5×5 k-mesh): 7 s (1 k-point for the optics, 43 empty bands) and 35 s (60 empty bands, k·p interpolation between the k-points) on 4 vCPUs (AMD EPYC).", "Together these used 8.7 vCPU-minutes."]}}